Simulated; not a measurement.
{"formula": "Hf3Pd4Sb4", "space_group": "I-42m", "property": "piezoelectric response", "method": {"name": "r²SCAN, from the Berry phases and stresses of strained cells, the Born charges and the vibrations at Γ, at 0 K", "program": "dft", "known_error": "In our tests of r²SCAN on three crystals like wurtzite, d₃₃ was 2 to 20% from the measured one, and a soft crystal's coefficients, or those whose electrons' and atoms' parts largely cancel, can be much further off."}, "notes": ["The coefficients are the independent ones of one domain, in Voigt's notation, with x along a and y in the plane of a and b. e is for a held strain, and d for a free crystal. Both change sign in the inverted crystal.", "The values leave out spin–orbit coupling."], "caution": "The crystal's structure or ground state is in some doubt; see the notes after the results.", "structure": {"cell": {"a": 6.326, "c": 12.442}, "sites": [["Hf", "2a", 0, 0, 0], ["Hf", "4d", 0, 0.5, 0.25], ["Pd", "8i", 0.2393, 0.2393, 0.1292], ["Sb", "4c", 0, 0.5, 0], ["Sb", "4e", 0, 0, 0.2608]], "relaxed_in": "r²SCAN", "starting_structure": "a calculated one from the Open Quantum Materials Database"}, "values": {"largest_longitudinal_e_C_per_m2": 0.16, "largest_longitudinal_d_pC_per_N": 1.4, "largest_shear_d_pC_per_N": 2.5, "size_of_hydrostatic_d_pC_per_N": 0.0, "largest_longitudinal_g_mV_m_per_N": 8.3, "largest_thickness_coupling_k2_percent": 0.1, "largest_shear_thickness_coupling_k2_percent": 0.2, "largest_clamped_film_e31f_C_per_m2": 0.15, "largest_harvesting_figure_GPa": 0.14, "e_C_per_m2": {"e14": 0.13, "e36": 0.15}, "d_pC_per_N": {"d14": 2.5, "d36": 2.5}, "elastic_constants_GPa": {"C11": 163, "C12": 92.9, "C13": 91.1, "C33": 163, "C44": 53.2, "C66": 60.0}}, "ground_state": {"method": "r²SCAN", "program": "dft", "energy_above_hull_meV_per_atom": 0, "magnetic_order": "none"}, "notes_on_the_results": {"notes": ["The longitudinal e is largest in size along (x, y, z) = (0.58, 0.58, 0.58), at +0.16 C/m². Of that, −0.02 comes from the electrons with the atoms held, and +0.18 from the atoms' shifts, to which the vibration at 167 cm⁻¹ (54% Sb, 33% Hf and 12% Pd, by kinetic energy) gives +0.14.", "A plate's most nearly longitudinal thickness vibration has a coupling k² of up to 0.1%, with the plate's normal along (x, y, z) = (0.57, 0.57, 0.59). Along it, the static permittivity with the cell held is 19.6, and the stiffness against stretching is 189 GPa. A shear thickness vibration's k² is up to 0.2%, with the normal along (x, y, z) = (0.69, 0.00, 0.72). Its motion is along (x, y, z) = (0.00, 1.00, 0.00), with an e of 0.14 C/m² in size and a stiffness at zero field of 56.5 GPa. The static permittivity along that normal is 19.5.", "In a film that its substrate holds in the plane, the transverse coefficient e₃₁,f, which is the charge on its faces for a stretch in the plane, is up to 0.15 C/m² in size, with the film's normal along (x, y, z) = (0.53, 0.53, 0.67). With that normal, e₃₁,f is −0.15 C/m² for a stretch along (x, y, z) = (0.71, −0.71, 0.00), against −0.12 for one across that. Of the −0.15, +0.01 comes from the electrons with the atoms held, and −0.16 from the atoms' shifts, which follow the vibration at 163 cm⁻¹ (40% Pd, 34% Sb and 26% Hf, by kinetic energy). The harvesting figure e₃₁,f²/ε is up to 0.14 GPa, with the normal along (x, y, z) = (0.52, 0.52, 0.67), where the film's relative permittivity is 19.5.", "In size, the largest longitudinal d is 1.4 pC/N, along (x, y, z) = (0.58, 0.58, 0.58). The largest voltage coefficient g of a plate with electrodes on its faces, which is d over the free crystal's permittivity, both along its normal, is 8.3 mV m/N, along (x, y, z) = (0.58, 0.58, 0.58). The largest shear coefficient of any cut is 2.5 pC/N in size, with the field along c, and the shear in the plane normal to the field. The crystal isn't polar, so an equal pressure on all sides gives no polarisation.", "The remaining notes are on the crystal's structure and ground state.", "Without spin–orbit coupling, a narrow gap in r²SCAN of a compound of Sb, Te, Hg or Tl can be too wide as well as too narrow."]}, "run_times": {"this_property": ["r²SCAN DFPT Γ-point phonons, permittivity and Born charges with their ground state (11 atoms, 5×5×5 k-mesh, further k-points of its own for the field's response): 92 s on 16 vCPUs (AMD EPYC).", "r²SCAN single point with Berry-phase polarisation, 4 runs (11 atoms, 6×6×6 k-mesh): 43 to 89 s each on 4 vCPUs (Intel Xeon), summing to 3.8 min.", "r²SCAN single point with Berry-phase polarisation (11 atoms, 6×6×6 k-mesh): 24 s on 16 vCPUs (AMD EPYC).", "Together these used 46 vCPU-minutes."]}}